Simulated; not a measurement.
{"formula": "SrSnSiS4", "space_group": "P2_1/m", "property": "surface energy and band edges", "of": {"face": "(0 0 1)", "termination": "Sn, with S at 0.72 Å beneath it as cut"}, "method": {"name": "r²SCAN on a slab, with HSE06 for the band edges that are marked so", "program": "dft", "known_error": "In our tests on ten faces, ionisation energies were on average 0.4 eV off in HSE06 and 0.8 in r²SCAN, and up to 1.1 and 1.7 too low (MgO), and seven faces' affinities 0.3 and 0.4 eV off on average, and up to 0.9 and 1.2; the surface energy is untested."}, "notes": ["The cut breaks 14.0 Sn–S (2.82 to 3.09 Å) bonds per nm², for the two new faces together.", "The slab is bare and stoichiometric. A learned potential (PET-OMat) chose its cut and starting positions, from which r²SCAN relaxed it, with its middle held. A reconstruction may have been missed.", "The values leave out spin–orbit coupling.", "The remaining notes are on the crystal's structure and ground state.", "The gap in r²SCAN is typically 20 to 30% too narrow, by our tests."], "caution": "Some of these results are doubtful; see the notes after them.", "values": {"surface_energy_J_per_m2": null, "ionisation_energy_eV": 6.11, "electron_affinity_eV": 3.8, "ionisation_energy_hse06_eV": 6.36, "electron_affinity_hse06_eV": 3.61, "gap_at_face_eV": 2.31, "tensile_surface_stress_averaged_over_directions_N_per_m": -0.4, "outer_atoms_move_out_from_slab_middle_A": {"Sn": -0.73}}, "structure": {"cell": {"a": 6.546, "b": 6.534, "c": 8.404, "beta": 107.64}, "sites": [["Sr", "2e", 0.2242, 0.25, 0.0427], ["Sn", "2e", 0.2343, 0.25, 0.5496], ["Si", "2e", 0.7807, 0.25, 0.2152], ["S", "2e", 0.5725, 0.25, 0.3601], ["S", "2e", 0.6455, 0.25, 0.9542], ["S", "4f", -0.0033, -0.0004, 0.7177]], "relaxed_in": "r²SCAN", "starting_structure": "a calculated one from the Alexandria database", "slab": {"atoms": 42, "thickness_A": 24.0, "surface_cell": {"a": 6.53, "b": 6.55, "gamma": 90.0}}}, "ground_state": {"method": "r²SCAN", "program": "dft", "energy_above_hull_meV_per_atom": 44, "magnetic_order": "none"}, "notes_on_the_results": {"notes": ["Relaxed in a learned potential, the crystal would itself distort in this face's cell. That may have lowered the surface energy by up to 0.13 J/m², so it isn't given as a value. The slab's free planes may have distorted too, so its other values are less sure.", "The surface stress isn't converged with thickness: a thinner slab gives -0.1 N/m."]}, "run_times": {"this_property": ["The learned potential PET-OMat, first guess at the structure, which DFT may not use (14 atoms): 10 s on 4 vCPUs (AMD EPYC).", "The learned potential PET-OMat, screening and relaxations of candidate slabs, 3 runs (at most 128 atoms): from 59 s (1 face) to 5.0 min (14 faces) on 16 vCPUs (AMD EPYC), summing to 7.4 min.", "r²SCAN relaxation in a fixed cell, 8 runs (cell with vacuum): from 16 s (28 atoms, 6 k-points, 4 steps) to 39 s (42 atoms, 6 k-points, 9 steps) on 16 vCPUs, summing to 3.5 min.", "r²SCAN single point, 9 runs (cell with vacuum): from 8 s (42 atoms, 4 k-points) to 51 s (42 atoms, 16 k-points) on 16 vCPUs, summing to 4.0 min.", "r²SCAN single point, 6 runs: from 18 s (14 atoms, 48 k-points) to 41 s (28 atoms, 4 k-points, cell with vacuum) on 4 vCPUs (Intel Xeon), summing to 2.6 min.", "r²SCAN single point with band energies, 4 runs (cell with vacuum): from 23 s (42 atoms, 12 k-points, bands at 16 k-points) to 47 s (56 atoms, 8 k-points, bands at 17 k-points) on 16 vCPUs (AMD EPYC), summing to 2.2 min.", "r²SCAN single point with band energies, 2 runs (14 atoms, bands at 1 k-point): 12 s (30 k-points) and 12 s (24 k-points) on 4 vCPUs (Intel Xeon).", "HSE06 single point with band energies (14 atoms, 30 k-points, bands at 5 k-points): 16 s on 16 vCPUs (AMD EPYC).", "HSE06 single point, 4 runs (4 k-points, cell with vacuum): from 17 s (28 atoms) to 48 s (42 atoms) on 16 vCPUs, summing to 1.9 min.", "Together these used 5.3 vCPU-hours.", "These runs were for 4 cuts of its faces together."]}}